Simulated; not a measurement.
{"formula": "La2PtAg3", "space_group": "Pmm2", "property": "orbital make-up of the electronic states", "method": {"name": "r²SCAN, with Löwdin's projections of the states", "program": "our DFT code", "known_error": "In our tests on 61 crystals, our DFT code and VASP agreed within 0.05 eV on a centre and 1 point on a share nine times in ten, but another choice of orbitals often changes a share by 10 to 60% of itself, and typically moves a centre by 0.1 eV, or by 0.3 for an early metal's d and 0.7 for a metal's p."}, "notes": ["Our DFT code projects the states on free atoms' orbitals, made orthogonal by Löwdin's method, and our own script averages over energy, so counts and shares are approximate.", "A shell's centre is the mean energy of the middle 80% of its filled states, over all its element's atoms, and its marks are the means around their 10% and 90% points. Its count includes its share of the bonds, so a formally empty shell has one too.", "Energies are from the Fermi level, and states are counted down to −12 eV, or −17 for La 5d. A shell may have gaps between its marks, so its centre is a mean and needn't be a level. Weight in a distant band can pull a mark far out, and the centre too.", "Densities of states are of both spins, and are converged to about 5%, except beside narrow peaks and in dips. Those at the Fermi level are averaged over about 0.1 eV, so beside a steep edge they take in its tail.", "The rest of the states lies in shells that aren't named, such as most elements' outer s, or in no orbital, as between the atoms. Most metals' empty p shells aren't projected on, so their neighbours' counts and shares take in part of that weight.", "The d shell of La is wide enough to take in part of the neighbours' states, so its weight in the filled states and at the Fermi level can be too high.", "The f shell of La is empty in the free atom, so its count is mixed in from other states, and its weight in the filled states and at the Fermi level depends much on the projection.", "These states are calculated without spin–orbit coupling, which would split Pt 5d."], "values": {"filled_shells": {"La 5d": {"electrons_per_atom": 2.2, "centre_eV": -2.4, "lower_mark_eV": -5.4, "upper_mark_eV": -0.2}, "La 4f": {"electrons_per_atom": 0.2, "centre_eV": -2.17, "lower_mark_eV": -5.3, "upper_mark_eV": -0.2}, "Pt 5d": {"electrons_per_atom": 9.0, "centre_eV": -3.01, "lower_mark_eV": -4.7, "upper_mark_eV": -2.1}, "Ag 4d": {"electrons_per_atom": 9.8, "centre_eV": -5.1, "lower_mark_eV": -5.9, "upper_mark_eV": -3.9}}, "states_at_the_fermi_level_per_eV_per_atom": 0.75, "mean_states_per_eV_per_atom_in_ranges_from_the_fermi_level": {"−1.5 to 0 eV": 0.39, "−0.3 to 0 eV": 0.61, "0 to 0.3 eV": 0.77, "0 to 1.5 eV": 0.91}, "shares_at_the_fermi_level_percent": {"La 5d": 55, "La 4f": 6, "Pt 5d": 4, "Ag 4d": 3, "the rest": 32}, "states_at_the_fermi_level_per_eV_per_atom_of_its_element": {"La 5d": 1.24, "La 4f": 0.14, "Pt 5d": 0.17, "Ag 4d": 0.042}}, "structure": {"cell": {"a": 3.755, "b": 4.796, "c": 8.092}, "sites": [["La", "1a", 0, 0, 0], ["La", "1b", 0, 0.5, 0.4467], ["Pt", "1c", 0.5, 0, 0.2983], ["Ag", "1c", 0.5, 0, 0.6384], ["Ag", "1d", 0.5, 0.5, 0.1293], ["Ag", "1d", 0.5, 0.5, 0.7951]], "relaxed_in": "r²SCAN", "starting_structure": "a calculated one from the Alexandria database"}, "ground_state": {"method": "r²SCAN", "program": "our DFT code", "energy_above_hull_meV_per_atom": 70, "magnetic_order": "none"}, "notes_on_the_results": {"notes": ["Within 1.5 eV of the Fermi level the density of states, per eV and atom and averaged over about 0.1 eV, is highest (1.34) at +1.25 eV. Within 1.5 eV of the Fermi level it is lowest (0.23) at −0.80 eV."]}, "run_times": {"this_property": ["Our DFT code, r²SCAN single point with density of states (6 atoms, 400 k-points, 2,016-point k-mesh for the density of states): 67 s on 16 vCPUs (Intel Xeon)."]}}